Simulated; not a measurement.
{"formula": "NiAuBi4", "space_group": "C2/c", "property": "relaxed structure and formation energy", "method": {"name": "r²SCAN+rVV10", "program": "dft"}, "notes": ["A learned potential took the relaxation's first steps, and DFT finished it. No distortion of lower symmetry was looked for, except any that an order of spins or orbitals brings, so the crystal may be unstable against one.", "The hull is built from a list of measured and predicted phases of these elements, in the same method. Most of those were relaxed by a learned potential and then loosely by DFT, which in a few left the potential's cell as it was.", "In our tests the cohesive energies of 22 transition metals missed by 0.4 eV per atom on average, and a compound carries its elements' errors in proportion.", "Without spin–orbit coupling, which lowers free atoms of Tl, Pb, Bi and Po, the cohesive energy is too high.", "The states at the Fermi level are averaged over about 0.1 eV.", "A label such as Bi1 counts that element's sites, in the structure's order.", "The formation energy is relative to ferromagnetic fcc Ni, fcc Au and rhombohedral Bi.", "Our list of phases has no other structure of this formula, so none was compared."], "values": {"formation_energy_eV_per_atom": 0.103, "energy_above_hull_meV_per_atom": 106, "cohesive_energy_eV_per_atom": 3.05, "band_gap_eV": 0.0, "states_at_fermi_level_per_eV_per_atom": 0.57, "unenhanced_sommerfeld_coefficient_mJ_per_K2_per_mol_of_atoms": 1.33, "density_g_per_cm3": 11.95, "volume_Å3_per_atom": 25.29, "magnetic_order": "none", "formation_energy_with_spin_orbit_eV_per_atom": 0.143, "band_gap_with_spin_orbit_eV": 0.0, "states_at_fermi_level_with_spin_orbit_per_eV_per_atom": 0.56, "dimensions_of_bonding": 3, "is_polar": false, "nearest_neighbours_Å": {"Ni–Bi": 2.7, "Au–Bi": 2.98}, "neighbours": {"Ni": "8 Bi (6 at 2.70 to 2.74 and 2 at 3.30 Å) and 2 Ni at 3.15 Å", "Au": "8 Bi at 2.98 to 3.35 Å", "Bi1": "2 Ni at 2.70 and 3.30 Å, 2 Au at 2.98 and 3.08 Å and 5 Bi at 3.37 to 3.43 Å", "Bi2": "2 Ni at 2.71 and 2.74 Å (71° apart), 2 Au at 3.06 and 3.35 Å and 6 Bi at 3.37 to 3.48 Å"}, "lowest_mixture_of_other_formulas": [{"formula": "AuBi2", "space_group": "Pa-3", "share_of_atoms": 0.5, "formation_energy_eV_per_atom": -0.003, "structure_is_by_analogy": true}, {"formula": "NiBi2", "space_group": "Pnnm", "share_of_atoms": 0.5, "formation_energy_eV_per_atom": -0.003, "structure_is_by_analogy": true}], "energy_above_that_mixture_meV_per_atom": 106}, "structure": {"cell": {"a": 8.591, "b": 13.2, "c": 6.075, "beta": 118.25}, "sites": [["Ni", "4e", 0, 0.032, 0.25], ["Au", "4e", 0, 0.3673, 0.25], ["Bi", "8f", 0.1235, 0.1811, 0.5957], ["Bi", "8f", 0.2255, 0.442, 0.8468]], "relaxed_in": "r²SCAN+rVV10", "before_relaxation": {"source": "a calculated one from the Alexandria database", "space_group": "C2/c", "cell": {"a": 8.8, "b": 13.511, "c": 6.046, "beta": 118.55}, "sites": [["Ni", "4e", 0, 0.017, 0.25], ["Au", "4e", 0, 0.3617, 0.25], ["Bi", "8f", 0.1138, 0.1751, 0.5873], ["Bi", "8f", 0.2157, 0.4415, 0.8137]]}}, "notes_on_the_results": {"notes": ["The values with spin–orbit coupling rest on a further run, with no atom moved. All the others leave it out. In our tests on four compounds of Pb, formation energies lay 0.12 eV per atom below measured enthalpies on average without the coupling, and 0.03 below with it. The coupling's change in the states at the Fermi level is only rough, above all near a band's edge, since its tetrahedra aren't corrected for the bands' curvature.", "No lower state came from starting with parallel or opposed spins."], "on_the_method": {"known_error": "On compounds with a large volume per atom in our tests, it missed measured formation enthalpies by 0.06 eV per atom and volumes by 1.7% on average. Its competing phases and elements may have used any of our builds. Put on one zero, their energies agreed within 0.13 meV per atom in nine of ten, but about one magnetic run in fifty ended in another state."}}, "run_times": {"relaxation_and_ground_state": ["The learned potential PET-OMat, first guess at the structure, which DFT may not use (12 atoms): 9 s on 4 vCPUs (AMD EPYC).", "r²SCAN+rVV10 single point (12 atoms, 36 k-points, spin-polarised): 46 s on 4 vCPUs (Intel Xeon).", "r²SCAN+rVV10 single point, 11 runs: from 9 s (12 atoms, 120 k-points, light settings) to 82 s (24 atoms, 64 k-points, spin-polarised, light settings) on 16 vCPUs (Intel Xeon), summing to 5.5 min.", "r²SCAN+rVV10 relaxation, 2 runs (12 atoms): 58 s (147 k-points, 12 steps) and 82 s (320 k-points, 8 steps) on 16 vCPUs (Intel Xeon).", "r²SCAN+rVV10 single point with band energies (12 atoms, 175 k-points, bands at 222 k-points): 33 s on 16 vCPUs (Intel Xeon).", "r²SCAN+rVV10 single point with density of states (12 atoms, 60 k-points, 480-point k-mesh for the density of states): 19 s on 16 vCPUs (Intel Xeon).", "r²SCAN+rVV10+SOC single point with density of states (12 atoms, 60 k-points, 480-point k-mesh for the density of states): 45 s on 16 vCPUs (Intel Xeon).", "Together these used 2.6 vCPU-hours."]}}